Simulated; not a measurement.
{"formula": "Ba3WN4", "space_group": "Pnma", "property": "electric field gradients and quadrupole couplings", "method": {"name": "r²SCAN", "program": "dft", "known_error": "In our tests on 74 crystals, 83 quadrupole couplings of various elements lay typically 10% from the measured ones, and within 25% four times in five, though small ones can be far off."}, "notes": ["The gradients are for atoms at rest. Vzz is the tensor's principal value of largest size. A coupling is the size of eQVzz/h, for the isotope's tabulated quadrupole moment Q (Stone, IAEA, INDC(NDS)-0833, 2021). A site's number counts its element's sites in the structure's order.", "Spin–orbit coupling is left out, which can move the gradients at and beside W. In our tests it moved some heavy elements' by next to nothing, and Bi's in Bi₂Se₃ by over half.", "We haven't compared a gradient at W with measurement, so the known error doesn't cover it.", "The remaining notes are on the crystal's structure and ground state.", "The gap in r²SCAN is typically 20 to 30% too narrow, by our tests."], "caution": "Some of these results are doubtful; see the notes after them.", "values": {"sites": {"Ba1": {"Vzz_1e21_V_per_m2": -11.0, "asymmetry": 0.06, "isotope": "137Ba", "quadrupole_coupling_size_MHz": 62.7, "highest_NQR_line_MHz": 31.4}, "Ba2": {"Vzz_1e21_V_per_m2": 14.6, "asymmetry": 0.56, "isotope": "137Ba", "quadrupole_coupling_size_MHz": 83.1, "highest_NQR_line_MHz": 43.7}, "W": {"Vzz_1e21_V_per_m2": 12.8, "asymmetry": 0.75}, "N1": {"Vzz_1e21_V_per_m2": -2.68, "asymmetry": 0.68, "Vzz_axis": "towards a neighbouring W", "isotope": "14N", "quadrupole_coupling_size_MHz": 1.32, "highest_NQR_line_MHz": 1.22}, "N2": {"Vzz_1e21_V_per_m2": -1.28, "asymmetry": 0.87, "Vzz_axis": "towards a neighbouring W", "isotope": "14N", "quadrupole_coupling_size_MHz": 0.634, "highest_NQR_line_MHz": 0.614}, "N3": {"Vzz_1e21_V_per_m2": -2.86, "asymmetry": 0.22, "Vzz_axis": "towards a neighbouring W", "isotope": "14N", "quadrupole_coupling_size_MHz": 1.41, "highest_NQR_line_MHz": 1.14}}}, "structure": {"cell": {"a": 8.135, "b": 9.12, "c": 8.574}, "sites": [["Ba", "4c", 0.1744, 0.25, 0.0331], ["Ba", "8d", 0.0403, 0.5296, 0.2748], ["W", "4c", 0.2218, 0.25, 0.5136], ["N", "4c", 0.0055, 0.25, 0.4382], ["N", "4c", 0.2147, 0.25, 0.7337], ["N", "8d", 0.1735, 0.5766, 0.9532]], "relaxed_in": "r²SCAN", "starting_structure": "a calculated one from the Alexandria database"}, "ground_state": {"method": "r²SCAN", "program": "dft", "energy_above_hull_meV_per_atom": 28, "magnetic_order": "none"}, "notes_on_the_results": {"notes": ["By Löwdin's projections, N1's p orbital along the axis of Vzz holds 1.40 electrons, and the two across it 1.37 each on average; N2's p orbital along the axis of Vzz holds 1.38 electrons, and the two across it 1.39 each on average; N3's p orbital along the axis of Vzz holds 1.40 electrons, and the two across it 1.37 each on average. These counts move charge from anions to cations, so they compare only between sites with like neighbours, and to about 0.03 electron. In our tests an imbalance of under 0.2 electron followed the gradient poorly.", "Where the asymmetry is near 1, Vzz's sign and axis say little.", "The remaining notes are on the crystal's structure and ground state.", "The crystal lies 28 meV per atom above another structure of this formula, one from the Materials Project in space group Pbca."]}, "run_times": {"this_property": ["r²SCAN single point with electric field gradients (32 atoms, 72 k-points): 15 s on 16 vCPUs (Intel Xeon).", "r²SCAN single point (32 atoms, 72 k-points): 25 s on 16 vCPUs (Intel Xeon).", "Together these used 11 vCPU-minutes."]}}